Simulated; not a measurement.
{"formula": "Cr5Rh6As", "space_group": "Immm", "property": "relaxed structure and formation energy", "method": {"name": "r²SCAN", "program": "dft", "known_error": "On magnetic metals in our tests, it missed measured formation enthalpies by 0.08 eV per atom and volumes by 2% on average. Its competing phases and elements may have used any of our builds. Put on one zero, their energies agreed within 0.13 meV per atom in nine of ten, but about one magnetic run in fifty ended in another state."}, "notes": ["A learned potential took the relaxation's first steps, and DFT finished it. No distortion of lower symmetry was looked for, except any that an order of spins or orbitals brings, so the crystal may be unstable against one.", "In our tests the cohesive energies of 22 transition metals missed by 0.4 eV per atom on average, and a compound carries its elements' errors in proportion.", "The states at the Fermi level are averaged over about 0.1 eV.", "A label such as Cr1 counts that element's sites, in the structure's order.", "Our list of phases has no other structure of this formula, so none was compared.", "r²SCAN puts the magnetic metals Cr, Fe and Co too low in energy beside many of their compounds, so one that has been made can seem unstable, most of all where that element is among its competing phases. In our tests, the formation energies of CoSb, Co₂P, Zr₂Co, HfCo₂, FeGe, FeSi and Cr₃Si lay about 0.1 to 0.2 eV per atom above measured ones, but those of Pt's alloys with Cr or Fe (CrPt₃, FePt, FePt₃ and Fe₃Pt) lay about as far below.", "r²SCAN can give a metal moments that are too large, or that the real one lacks, and can choose the wrong order.", "r²SCAN's large moments on Cr made several metals' volumes over 5% too large in our tests."], "structure": {"cell": {"a": 3.98, "b": 6.979, "c": 11.81}, "sites": [["Cr", "2a", 0, 0, 0], ["Cr", "4i", 0, 0, 0.3114], ["Cr", "4j", 0.5, 0, 0.1512], ["Rh", "4h", 0, 0.2188, 0.5], ["Rh", "8l", 0, 0.2674, 0.1669], ["As", "2d", 0.5, 0, 0.5]], "relaxed_in": "r²SCAN", "before_relaxation": {"source": "a calculated one from the Alexandria database", "space_group": "Immm", "cell": {"a": 3.888, "b": 7.212, "c": 11.677}, "sites": [["Cr", "2a", 0, 0, 0], ["Cr", "4i", 0, 0, 0.3113], ["Cr", "4j", 0.5, 0, 0.155], ["Rh", "4h", 0, 0.2278, 0.5], ["Rh", "8l", 0, 0.2588, 0.1679], ["As", "2d", 0.5, 0, 0.5]]}}, "values": {"formation_energy_eV_per_atom": -0.249, "energy_above_hull_meV_per_atom": 0, "cohesive_energy_eV_per_atom": 4.66, "band_gap_eV": 0.0, "states_at_fermi_level_per_eV_per_atom": 0.61, "unenhanced_sommerfeld_coefficient_mJ_per_K2_per_mol_of_atoms": 1.43, "density_g_per_cm3": 9.64, "volume_Å3_per_atom": 13.67, "magnetic_order": "antiferromagnetic", "kind_of_order_is_decided_in_this_method": true, "net_moment_μB_per_formula_unit": 0.0, "dimensions_of_bonding": 3, "is_polar": false, "nearest_neighbours_Å": {"Rh–As": 2.51, "Cr–Rh": 2.53, "Cr–Cr": 2.67}, "neighbours": {"Cr1": "4 Cr at 2.67 Å and 8 Rh (4 at 2.71 and 4 at 2.79 Å) [cuboctahedron]", "Cr2": "8 Rh (2 at 2.53, 4 at 2.58 and 2 at 2.70 Å), 2 Cr at 2.75 Å and 2 As at 2.99 Å", "Cr3": "8 Rh (2 at 2.65, 2 at 2.69 and 4 at 2.73 Å) and 4 Cr (2 at 2.67 and 2 at 2.75 Å) [cuboctahedron]", "Rh1": "2 As at 2.51 Å, 6 Cr (2 at 2.65, 2 at 2.70 and 2 at 2.79 Å) and 5 Rh (4 at 2.80 and 1 at 3.05 Å)", "Rh2": "7 Cr at 2.53 to 2.73 Å, 1 As at 2.55 Å and 4 Rh (2 at 2.80 and 2 at 2.81 Å)", "As": "8 Rh (4 at 2.51 and 4 at 2.55 Å) and 4 Cr at 2.99 Å"}, "lowest_mixture_of_other_formulas": [{"formula": "CrRh", "space_group": "Pmma", "share_of_atoms": 0.75, "formation_energy_eV_per_atom": -0.159, "structure_is_by_analogy": true}, {"formula": "Rh2As", "space_group": "Fm-3m", "share_of_atoms": 0.125, "formation_energy_eV_per_atom": -0.525, "structure_is_from": "the Materials Project"}, {"formula": "CrRhAs", "space_group": "P-62m", "share_of_atoms": 0.125, "formation_energy_eV_per_atom": -0.435, "structure_is_from": "the Materials Project"}], "energy_above_that_mixture_meV_per_atom": -9}, "notes_on_the_results": {"notes": ["The hull is built from a list of measured and predicted phases of these elements, in the same method. Most of those were relaxed by a learned potential and then loosely by DFT, which in a few left the potential's cell as it was. Where a further search of such a phase's structure and magnetic order ended lower and lowers the hull, that result counts.", "The formation energy is relative to antiferromagnetic bcc Cr, fcc Rh and black As (not its usual form)."]}, "run_times": {"relaxation_and_ground_state": ["The learned potential PET-OMat, first guess at the structure, which DFT may not use (12 atoms): 11 s on 4 vCPUs (AMD EPYC).", "r²SCAN single point, 2 runs (12 atoms): 13 s (72 k-points, spin-polarised) and 20 s (300 k-points, light settings) on 4 vCPUs (AMD EPYC).", "r²SCAN single point, 37 runs (spin-polarised): from 8 s (12 atoms, 300 k-points, light settings) to 61 s (24 atoms, 180 k-points, light settings) on 16 vCPUs, summing to 14 min.", "r²SCAN relaxation, 4 runs (spin-polarised): from 23 s (12 atoms, 240 k-points, 7 steps) to 37 s (24 atoms, 112 k-points, 7 steps) on 16 vCPUs, summing to 2.0 min.", "r²SCAN single point with band energies (24 atoms, 270 k-points, bands at 147 k-points, spin-polarised): 96 s on 16 vCPUs (AMD EPYC).", "Together these used 4.6 vCPU-hours."]}}